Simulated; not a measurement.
{"formula": "LaMg3", "space_group": "P6_3/mmc", "property": "optical response and colour of a metal", "method": {"name": "r²SCAN", "program": "dft", "known_error": "In our tests on 21 metals, its reflectance near 633 nm missed the measured one by 4 percentage points in the median, but by 19 to 28 in copper, TiN and AuAl₂, and in an earlier test by 38 in VN."}, "notes": ["The spectrum is that of independent particles, without local fields or spin–orbit coupling. The free electrons' damping isn't calculated, but taken as 0.1 eV. The transitions between bands are smeared by 0.1 eV, and their lifetimes, which would smooth peaks and dips, are left out.", "A reflectance is a flat surface's at normal incidence, and the colour is that of its mirror reflection in daylight. They and ε are means over polarisations. The film is free-standing and has that mean ε, and the sunlight is AM1.5G. The sphere is far smaller than the wavelength, and a value for a range is a mean over photon energy. The dip is the lowest clear local minimum from 390 to 750 nm, and its place is only rough.", "r²SCAN misplaces the f levels of La, so the transitions from or to them are unreliable.", "The lowest plasmon is taken as the first energy at which ε₁ rises through zero with an ε₂ under 2, or under 5 if that zero is sharp. The strongest peak of energy loss can lie far higher. Over 8 eV ε₁ often grazes zero, so the plasmon can be many eV wide, and another zero could have counted. Its energy hasn't been tested against measurement."], "values": {"unscreened_plasma_energy_of_free_electrons_eV": 2.53, "least_unscreened_plasma_energy_over_polarisations_eV": 2.36, "polarisation_of_plasmon_and_onset": "along c", "lowest_plasmon_eV": 10.73, "interband_onset_eV": null, "reflectance_percent": {"450 nm": 59, "550 nm": 66, "633 nm": 65, "650 nm": 64}, "permittivity_at_633_nm": {"ε1": -10, "ε2": 22}, "dip_in_reflectance": {"wavelength_nm": 410, "reflectance_percent": 46}, "interband_ε2": {"0.5 eV": 82, "0.75 eV": 51, "1 eV": 29, "1.25 eV": 27, "1.5 eV": 24, "2 eV": 21, "3 eV": 7.6, "5 eV": 5.5}, "plasmonic_quality_−ε1/ε2_at_633_nm": 0.45, "colour_CIELAB": {"L*": 85, "a*": -2, "b*": 7, "C*": 8}, "sunlight_absorbed_by_an_opaque_piece_percent": 38, "daylight_through_a_10_nm_film_percent": 27, "width_of_hyperbolic_range_eV": 0.0, "absorption_of_a_small_sphere_in_water_um2_per_um3": {"400 to 700 nm": 23, "700 to 1350 nm": 5.5}, "mean_interband_ε2_from_800_to_2500_nm": 38}, "structure": {"cell": {"a": 6.964, "c": 5.257}, "sites": [["La", "2c", "1/3", "2/3", 0.25], ["Mg", "6h", 0.8415, 0.683, 0.25]], "relaxed_in": "r²SCAN", "starting_structure": "a calculated one from the Materials Project"}, "ground_state": {"method": "r²SCAN", "program": "dft", "energy_above_hull_meV_per_atom": 58, "magnetic_order": "none"}, "notes_on_the_results": {"notes": ["The free electrons' plasma energy is 2.53 eV (2.4 across c and 2.8 along c). The plasmon is given for light polarised along c, where the crystal conducts best. That polarisation's ε₁ first rises through zero at 0.61 eV, but with an ε₂ of 41 that is too damped to count as a plasmon. The lowest zero that is sharp, or has little loss, is the plasmon at 10.73 eV.", "Up to 8 eV, the mean ε₂ of the transitions between bands has a local peak of 8.5 at 4.6 eV. For light polarised along c, the ε₂ of the transitions between bands is already over 1 at 0.3 eV, the lowest energy that is looked at, so no onset is given. A clear window, in which it stays under 1 just above the plasmon, is looked for only where the plasmon lies under 5 eV.", "At 633 nm, depending on the polarisation, it reflects 62% across c and 70% along c, a contrast of 8 points.", "Between 0.5 and 5 eV, a small sphere of it in water absorbs with its most prominent peak at 3.84 eV, where its cross-section for each volume is 73 μm² per μm³ and ε is −2.7 + 5.2i for the polarisation that absorbs most. By 5 eV that cross-section has risen further, to 90. The sphere's plasmon needs ε₁ near −3.5 and a small ε₂.", "From 1.08 eV to 1.68 eV, ε₁ is negative for one polarisation and positive for another, and that is the widest of several such stretches. But to count as hyperbolic it has to be larger in size than ε₂ in both, and no such range is 0.05 eV wide. Within that stretch it comes nearest at 1.52 eV, where ε is −6.5 + 21i across c and 11 + 30i along c.", "The remaining notes are on the crystal's structure and ground state.", "The crystal lies 58 meV per atom above another structure of this formula, a measured one (COD 1539226) in space group Fm-3m."]}, "run_times": {"this_property": ["r²SCAN single point with independent-particle optics (8 atoms, 392 k-points, 129 bands, k·p interpolation between the k-points): 63 s on 4 vCPUs (AMD EPYC)."]}}